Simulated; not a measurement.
{"formula": "NaPdTeO6", "space_group": "P-31c", "property": "magnetic ground state among collinear orders", "method": {"name": "r²SCAN", "program": "dft", "known_error": "On oxides and halides that come out as metals without a U in our tests, it told rightly whether a magnet has a net moment or is an antiferromagnet in 25 of 44, and gave moments to 32 of 38 that have no magnetic order. Its competing phases and elements may have used any of our builds. Put on one zero, their energies agreed within 0.13 meV per atom in nine of ten, but about one magnetic run in fifty ended in another state."}, "notes": ["The moments are spins alone, and a site's is that within a sphere whose radius is about 0.4 of its atom's shortest bond.", "The values with spin–orbit coupling rest on a further run, with no atom moved and the spins started along c. All the others leave it out.", "Without a U, r²SCAN can turn an insulating oxide or halide with moments into a metal.", "r²SCAN can give a metal moments that are too large, or that the real one lacks, and can choose the wrong order."], "caution": "Some of these results are doubtful; see the notes after them.", "values": {"magnetic_order": "ferromagnetic", "kind_of_order_is_decided_in_this_method": true, "net_moment_μB_per_formula_unit": 1.0, "magnetisation_T": 0.1, "site_moments_μB": {"Pd": 0.22, "O": 0.12}, "spin_polarisation_at_fermi_level_percent": -100, "whole_band_gap_of_the_insulating_spin_eV": 2.41, "with_spin_orbit": {"sizes_of_spin_moments_μB": {"Pd": 0.22}, "net_spin_moment_μB_per_formula_unit": 0.99}, "without_it_on_the_same_k_points": {"sizes_of_spin_moments_μB": {"Pd": 0.22}, "net_spin_moment_μB_per_formula_unit": 1.0}, "list_of_orders": [{"order": "parallel spins", "energy_meV_per_magnetic_atom": 0}, {"order": "spins opposed in half of the Pd–Pd pairs at 5.87 Å", "energy_meV_per_magnetic_atom": 7.8}, {"order": "spins opposed in all of the Pd–Pd pairs at 5.87 Å", "energy_meV_per_magnetic_atom": 14.1}, {"order": "no moments", "energy_meV_per_magnetic_atom": 58}]}, "structure": {"cell": {"a": 5.156, "c": 10.122}, "sites": [["Na", "2b", 0, 0, 0], ["Pd", "2c", "1/3", "2/3", 0.25], ["Te", "2d", "2/3", "1/3", 0.25], ["O", "12i", 0.0057, 0.3704, 0.6441]], "relaxed_in": "r²SCAN", "starting_structure": "a calculated one from the Alexandria database"}, "ground_state": {"method": "r²SCAN", "program": "dft", "energy_above_hull_meV_per_atom": 88}, "notes_on_the_results": {"notes": ["By their coarse meshes of k-points, the list's energies can be several meV off.", "The polarisation is averaged over about 0.1 eV, and is negative since it favours the minority spin.", "This is the lowest state found from nine collinear starts. The list's distances and energies, per Pd, are from rougher runs with fewer k-points, on the structure relaxed from parallel spins. With the full k-points, and relaxed only where that promised a gain, the best other state lies 7.4 meV per Pd higher.", "The Pd ions lie on a symmetry axis and, by a rough count from the net moment, may have their d level partly filled. Uniform strains that split it led to no clearly lower state, but no run started from a Jahn–Teller distortion that alternates from ion to ion. So r²SCAN could have missed a gap that needs such a distortion, or an order of the orbitals or charges.", "It is a half-metal, with its gap in the majority spin."]}}